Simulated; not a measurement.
{"title": "On SnF₄(001), one Sn atom takes 1 CH₃ in exchange for the surface's halide", "sort": "ligand exchange", "process": "A model of a step in thermal atomic layer etching. Materials and reagents are varied systematically, so this pair needn't be a known or workable etch.", "surface": "SnF₄(001). The reacting atom is one of the top Sn atoms, chosen for its low coordination. It starts with 6 F as neighbours, of which 2 F are terminal.", "notation": "Each energy is that of its equation's right side less the left, so it's negative where energy is released. What isn't in square brackets is a gas.", "series": [{"series": "On fluorides and fluorinated surfaces, a metal atom takes 1 CH₃ in exchange for the surface's halide", "what_changes": "the surface", "here": "SnF₄(001)"}, {"series": "On SnF₄(001), one Sn atom takes 1 of an anionic ligand in exchange for the surface's halide", "what_changes": "the ligand", "here": "CH₃"}, {"series": "On SnF₄(001), one Sn atom takes one CH₃ after another", "what_changes": "their number", "here": 1}], "method": {"slab": "The slab was cut from the crystal, at r²SCAN+rVV10's lattice, as a stoichiometric and nonpolar one whose ending the learned potential PET-MAD chose. Both its sides were relaxed in r²SCAN+rVV10 before its lowest atoms were held. For this record DFT relaxed all but the 40 held atoms of the slab's 150 (Sn₃₀F₁₂₀), in a periodic cell of 12.84 by 12.84 Å at 90° (1.65 nm²) that is 30 Å high.", "dft": "Plane-wave PAW DFT in our DFT code, with a cutoff of 570 eV (around which the plane waves fade out), the Γ point alone, Gaussian smearing of 0.02 eV and a dipole correction. Each gas is one molecule in a box, at the same cutoff. Structures were converged on r²SCAN+rVV10's own forces, to 0.03 eV/Å unless a doubt says otherwise, by our optimiser, in which a learned potential only chooses the next point. Each energy is then a single point with a search for lower electronic states, magnetic ones included. The values in HSE06-D3(BJ), rev-vdW-DF2, RPBE and ωB97M-V are such single points on r²SCAN+rVV10's structures, and not those methods' own minima or saddles. RPBE has no dispersion term, so can put a state that dispersion binds, as it does a large adsorbed molecule, far too high.", "search": "Each changed surface was searched with the potential PET-MAD-S 1.6, learned from r²SCAN without spin, with D3(BJ) added, in 240 to 480 relaxations from random starts, short hot dynamics, ligands placed anew and hops of anions. Only forms in which every ligand is whole and bonded to the reacting atom, and no other metal atom has moved by over 1.6 Å, were counted. Those counts include a deeper search, from new starts and with more moves of anions, for the surface without its Sn atom and 4 F. The vacancy was also searched without the limit on moves, which gained 0.1 eV at most. Molecules' shapes and spins were searched with the learned potential OrbMol-v2. DFT relaxed the lowest one or few of each, and its own lowest is given. A lower form may exist.", "crystal": "The bulk crystal is SnF₄ in the space group I4/mmm, relaxed in r²SCAN+rVV10, with a 6×6×7 mesh of k-points."}, "known_errors": ["This sort missed our check against the temperatures at which chlorosilanes and TiCl₄ begin to etch fluoride powders, which tests only an order. Over 17 cases, the energy of an atom's whole removal from one flat face in r²SCAN+rVV10 put 28 of 38 like pairs (74%) in the measured order, where the mark was 75% and chance gives 50%. Those cases rest on seven slabs, and no other ligand or sort of surface was tested.", "A search with twice the effort and another seed led DFT to a form of one of the changed surfaces over 0.1 eV lower in 11 of 46 repeated cases (by up to 1.33 eV). Those repeats were made without any deeper search. On halides, slabs with 1.5 to 2.1 times the atoms changed 12 cases' energies by 0.076 eV on average (2.1% of their mean size), and by at most 0.22. VASP, on the same structures and where it found the same total moments, changed 26 cases' energies by 0.035 eV on average (1.3% of their mean size), and by at most 0.18. A finer k-mesh changed 24 cases' energies by 0.007 eV on average (0.2% of their mean size), and by at most 0.08.", "With two or more ligands on the atom, one search alone can miss a far lower form. ", "Molecules and crystals passed our check of the changes between like cases, against measured or tabulated enthalpies, which include the vibrations that these energies lack. r²SCAN+rVV10's mean errors, with their shares of the enthalpies' mean size, were 0.17 eV (5%) for 19 sublimations of halides, 0.10 eV (9%) for 13 gaseous dimers and adducts, 0.31 eV (33%) for 9 gas reactions that each exchange two to four F for Cl (half of it from InF₃ alone) and 0.33 eV (35%) for 4 reactions that form gaseous acetylacetonates. In the first two groups its values mostly lie above the enthalpies. On r²SCAN+rVV10's structures the four shares were 4, 8, 50 and 52% in HSE06-D3(BJ); 11, 10, 39 and 46% in rev-vdW-DF2; 43, 42, 41 and 53% in RPBE; 4, 5, 35 and 24% in ωB97M-V.", "Energies are electronic ones, extrapolated to no smearing, with no zero-point, thermal or entropy terms and no spin–orbit coupling. They hold for this slab and coverage, and the slab's size wasn't varied for this case.", "These are differences between minima. No barrier was calculated, nor any decomposition of the ligands, and each gas is the one written molecule, though some would condense or form larger ones."], "values": [{"quantity": "energy to take up the last ligand from its acid", "definition": "[the starting surface] + CH₄ → [the surface with 1 CH₃ on its Sn atom and 1 F fewer] + HF", "eV": {"r²SCAN+rVV10": 0.17, "HSE06-D3(BJ)": -0.03, "rev-vdW-DF2": 0.03, "RPBE": 0.22, "ωB97M-V": 0.03}, "agreement": "The 4 methods with dispersion lie on both sides of zero, and span 0.20 eV, or 118% of r²SCAN+rVV10's value. RPBE, without dispersion, has the same sign as r²SCAN+rVV10."}, {"quantity": "energy for the atom to leave with its ligands", "definition": "[the surface with 1 CH₃ on its Sn atom and 1 F fewer] → [the surface without its Sn atom and 4 F] + SnF₃(CH₃)", "eV": {"r²SCAN+rVV10": 4.7, "HSE06-D3(BJ)": 4.23, "rev-vdW-DF2": 3.46, "RPBE": 1.52, "ωB97M-V": 4.47}, "agreement": "The 4 methods with dispersion agree on the sign, and span 1.24 eV, or 26% of r²SCAN+rVV10's value. RPBE, without dispersion, has the same sign as r²SCAN+rVV10."}, {"quantity": "energy for the atom to leave as its plain halide", "definition": "[the starting surface] → [the surface without its Sn atom and 4 F] + SnF₄", "eV": {"r²SCAN+rVV10": 4.56, "HSE06-D3(BJ)": 4.04, "rev-vdW-DF2": 3.28, "RPBE": 1.47, "ωB97M-V": 4.3}, "agreement": "The 4 methods with dispersion agree on the sign, and span 1.28 eV, or 28% of r²SCAN+rVV10's value. RPBE, without dispersion, has the same sign as r²SCAN+rVV10."}, {"quantity": "energy of the whole removal from this site", "definition": "[the starting surface] + CH₄ → [the surface without its Sn atom and 4 F] + SnF₃(CH₃) + HF", "eV": {"r²SCAN+rVV10": 4.87, "HSE06-D3(BJ)": 4.2, "rev-vdW-DF2": 3.49, "RPBE": 1.73, "ωB97M-V": 4.5}, "agreement": "The 4 methods with dispersion agree on the sign, and span 1.38 eV, or 28% of r²SCAN+rVV10's value. RPBE, without dispersion, has the same sign as r²SCAN+rVV10."}, {"quantity": "energy of the whole removal from the bulk crystal", "definition": "[one Sn atom's share of the bulk crystal] + CH₄ → SnF₃(CH₃) + HF", "eV": {"r²SCAN+rVV10": 2.44, "HSE06-D3(BJ)": 1.9, "rev-vdW-DF2": 1.68, "RPBE": 0.56, "ωB97M-V": 2.17}, "agreement": "The 4 methods with dispersion agree on the sign, and span 0.76 eV, or 31% of r²SCAN+rVV10's value. RPBE, without dispersion, has the same sign as r²SCAN+rVV10."}, {"quantity": "energy to take up the last ligand from another reagent", "definition": "[the starting surface] + Al(CH₃)₃ → [the surface with 1 CH₃ on its Sn atom and 1 F fewer] + AlF(CH₃)₂", "eV": {"r²SCAN+rVV10": -2.0, "HSE06-D3(BJ)": -2.07, "rev-vdW-DF2": -2.07, "RPBE": -1.84, "ωB97M-V": -2.08}, "agreement": "The 4 methods with dispersion agree on the sign, and span 0.08 eV, or 4% of r²SCAN+rVV10's value. RPBE, without dispersion, has the same sign as r²SCAN+rVV10."}, {"quantity": "energy of the whole removal from this site by that reagent", "definition": "[the starting surface] + Al(CH₃)₃ → [the surface without its Sn atom and 4 F] + SnF₃(CH₃) + AlF(CH₃)₂", "eV": {"r²SCAN+rVV10": 2.7, "HSE06-D3(BJ)": 2.16, "rev-vdW-DF2": 1.39, "RPBE": -0.33, "ωB97M-V": 2.39}, "agreement": "The 4 methods with dispersion agree on the sign, and span 1.31 eV, or 49% of r²SCAN+rVV10's value. RPBE, without dispersion, has the opposite sign to r²SCAN+rVV10."}], "states": {"about": "All of these are r²SCAN+rVV10's, unless a key names another method. An atom's number is its place in the cell, and a bonded neighbour is any atom within about 1.3 times the sum of the covalent radii. A slab's gap and edges are those of the whole thin slab at its k-points, surface states and underside included, so they aren't the material's own. Where a molecule has no bound empty level, its LUMO is a state of its box. The dipole is the whole cell's, and is positive where its positive end is on top. Numbers differ from state to state. Positions are those of the reacting atom, its ligands and their bonded neighbours, or of the atoms around a vacancy, with the vacuum along +z.", "each": [{"state": "the starting surface", "formula": "Sn₃₀F₁₂₀", "bonded_neighbours_Å": {"Sn13": "F79 1.87, F80 1.89, F78 2.03, F83 2.03, F117 2.03, F92 2.03"}, "bonds_that_tie_it_to_the_surface_Å": {"Sn13": [2.03, 2.03, 2.03, 2.03]}, "bader_charges_e": {"Sn13": 2.87}, "gap_eV": {"r²SCAN+rVV10": 4.47, "HSE06-D3(BJ)": 5.94}, "band_edges_from_the_vacuum_eV": {"r²SCAN+rVV10": {"highest_filled": -11.32, "lowest_empty": -6.85}, "HSE06-D3(BJ)": {"highest_filled": -12.55, "lowest_empty": -6.61}}, "dipole_e_Å": 0.0, "positions_Å": "Sn13 6.42 0.00 15.54; F78 7.06 1.93 15.56; F79 6.42 0.00 17.41; F80 6.42 0.00 13.65; F83 8.35 -0.64 15.56; F92 5.78 -1.93 15.56; F117 4.49 0.64 15.56"}, {"state": "the surface with 1 CH₃ on its Sn atom and 1 F fewer", "formula": "Sn₃₀CH₃F₁₁₉", "other_starts_relaxed_by_dft_lie_higher_by_eV": [0.0, 0.0], "bonded_neighbours_Å": {"Sn13": "F80 1.89, F91 2.09, F79 2.09, F116 2.09, F78 2.09, C150 2.10"}, "bonds_that_tie_it_to_the_surface_Å": {"Sn13": [2.09, 2.09, 2.09, 2.09]}, "ligands'_bonds_to_metal_atoms_Å": ["CH₃: C150–Sn13 2.10"], "rise_from_its_starting_place_Å": 0.15, "bader_charges_e": {"Sn13": 2.47, "C150": -0.37, "sum over the ligands": -0.14}, "gap_eV": {"r²SCAN+rVV10": 3.84, "HSE06-D3(BJ)": 4.76}, "band_edges_from_the_vacuum_eV": {"r²SCAN+rVV10": {"highest_filled": -10.12, "lowest_empty": -6.28}, "HSE06-D3(BJ)": {"highest_filled": -10.79, "lowest_empty": -6.03}}, "dipole_e_Å": 0.51, "positions_Å": "Sn13 6.42 0.00 15.69; F78 7.07 1.98 15.56; F79 8.40 -0.66 15.55; F80 6.43 0.01 13.80; F91 5.77 -1.98 15.53; F116 4.44 0.64 15.54; C150 6.42 0.01 17.79; H151 5.73 0.78 18.11; H152 6.09 -0.98 18.12; H153 7.43 0.22 18.12"}, {"state": "CH₄", "formula": "CH₄", "bonded_neighbours_Å": {"H1": "C2 1.09"}, "bader_charges_e": {"H1": -0.01, "C2": 0.02}}, {"state": "HF", "formula": "HF", "bonded_neighbours_Å": {"H1": "F2 0.92"}, "bader_charges_e": {"H1": 0.72, "F2": -0.72}}, {"state": "the surface without its Sn atom and 4 F", "formula": "Sn₂₉F₁₁₆", "other_starts_relaxed_by_dft_lie_higher_by_eV": [0.0, 0.07, 0.16], "bonded_neighbours_Å": {"F82": "Sn4 1.90", "F78": "Sn21 1.90", "F77": "Sn10 1.86", "F79": "Sn20 1.90", "Sn21": "F113 1.88, F78 1.90, F114 1.92, F123 2.08, F112 2.10, F143 2.13", "Sn15": "F92 1.86, F93 1.88, F102 2.00, F124 2.01, F91 2.04", "Sn10": "F77 1.86, F70 1.88, F67 2.00, F68 2.01, F69 2.04", "Sn20": "F105 1.89, F79 1.90, F111 2.02, F75 2.03, F99 2.04, F110 2.04"}, "gap_eV": {"r²SCAN+rVV10": 3.42, "HSE06-D3(BJ)": 4.88}, "dipole_e_Å": 0.05, "positions_Å": "Sn10 7.72 16.62 15.20; Sn15 5.11 9.08 15.18; Sn20 5.14 15.41 11.73; Sn21 2.71 14.12 15.61; F77 7.22 15.30 16.40; F78 4.50 13.52 15.63; F79 5.30 15.49 13.62; F82 8.34 12.18 15.63"}, {"state": "SnF₃(CH₃)", "formula": "SnCH₃F₃", "bonded_neighbours_Å": {"Sn1": "F3 1.90, F4 1.90, F2 1.90, C5 2.11"}, "bader_charges_e": {"Sn1": 2.36, "F2": -0.72, "F3": -0.72, "F4": -0.72, "C5": -0.39}, "homo_lumo_gap_eV": {"r²SCAN+rVV10": 6.42, "HSE06-D3(BJ)": 7.45}, "positions_Å": "Sn1 8.26 8.00 8.64; F2 6.45 8.07 9.22; F3 9.13 6.94 9.97; F4 8.91 9.76 8.97; C5 8.53 7.31 6.67; H6 7.81 7.83 6.03; H7 9.55 7.55 6.36; H8 8.36 6.24 6.65"}, {"state": "SnF₄", "formula": "SnF₄", "bonded_neighbours_Å": {"Sn1": "F5 1.88, F4 1.88, F2 1.88, F3 1.88"}, "bader_charges_e": {"Sn1": 2.72, "F5": -0.68}}, {"state": "Al(CH₃)₃", "formula": "AlC₃H₉", "bonded_neighbours_Å": {"Al1": "C2 1.95, C10 1.95, C6 1.95"}, "bader_charges_e": {"Al1": 2.35, "C10": -0.75}}, {"state": "AlF(CH₃)₂", "formula": "AlC₂H₆F", "bonded_neighbours_Å": {"Al1": "F2 1.66, C3 1.94, C7 1.94"}, "bader_charges_e": {"Al1": 2.41, "F2": -0.89, "C7": -0.77}}]}, "run_times": ["r²SCAN+rVV10 relaxation in our DFT code, with the learned potential PET-MAD choosing the steps, 13 runs (145 to 153 atoms): 55 to 123 s each on 16 vCPUs (AMD EPYC).", "r²SCAN+rVV10 single point in our DFT code, with a search for lower electronic states, 13 runs (145 to 153 atoms): 74 to 197 s each on 16 vCPUs (AMD EPYC, AMD EPYC 9755).", "search for low forms with the learned potential PET-MAD and D3(BJ), 5 runs (145 to 153 atoms): 1,946 to 8,498 s each on 16 vCPUs (AMD EPYC, Intel Xeon).", "search for low forms with the learned potential PET-MAD and D3(BJ) (150 atoms): 3,029 s on 32 vCPUs (AMD EPYC).", "rev-vdW-DF2 single point in our DFT code, with a search for lower electronic states, 4 runs (145 to 153 atoms): 54 to 63 s each on 16 vCPUs (AMD EPYC).", "RPBE single point in our DFT code, with a search for lower electronic states, 4 runs (145 to 153 atoms): 41 to 105 s each on 16 vCPUs (AMD EPYC).", "HSE06-D3(BJ) single point in our DFT code, with a search for lower electronic states, 3 runs (145 to 153 atoms): 19 to 25 s each on one H200.", "ωB97M-V single point in our DFT code, with a search for lower electronic states, 3 runs (145 to 153 atoms): 34 to 49 s each on one H200.", "search for a molecule's low forms with the learned potential OrbMol-v2, 6 runs (2 to 13 atoms): 12 to 21 s each on 8 vCPUs (AMD EPYC).", "r²SCAN+rVV10 relaxation of a molecule in our DFT code, with the learned potential OrbMol-v2 choosing the steps, 6 runs (2 to 13 atoms): 12 to 28 s each on 16 vCPUs (AMD EPYC, Intel Xeon).", "r²SCAN+rVV10 single point of a molecule in our DFT code, with a search for lower electronic states, 6 runs (2 to 13 atoms): 32 to 104 s each on 8 vCPUs (AMD EPYC, Intel Xeon).", "rev-vdW-DF2 single point of a molecule in our DFT code, with a search for lower electronic states, 6 runs (2 to 13 atoms): 18 to 90 s each on 8 vCPUs (AMD EPYC, Intel Xeon).", "RPBE single point of a molecule in our DFT code, with a search for lower electronic states, 6 runs (2 to 13 atoms): 9 to 46 s each on 8 vCPUs (AMD EPYC, Intel Xeon).", "HSE06-D3(BJ) single point of a molecule in our DFT code, with a search for lower electronic states, 4 runs (2 to 13 atoms): 19 to 41 s each on 8 vCPUs (AMD EPYC).", "ωB97M-V single point of a molecule in our DFT code, with a search for lower electronic states, 2 runs (2 to 5 atoms): 66 to 72 s each on 8 vCPUs (AMD EPYC).", "HSE06-D3(BJ) single point of a molecule in our DFT code, with a search for lower electronic states (8 atoms): 27 s on 16 vCPUs (Intel Xeon).", "ωB97M-V single point of a molecule in our DFT code, with a search for lower electronic states (8 atoms): 145 s on 16 vCPUs (Intel Xeon).", "HSE06-D3(BJ) single point of a molecule in our DFT code, with a search for lower electronic states (5 atoms): 10 s on one H200.", "ωB97M-V single point of a molecule in our DFT code, with a search for lower electronic states, 3 runs (5 to 13 atoms): 13 to 19 s each on one H200.", "HSE06-D3(BJ) single point in our DFT code, with a search for lower electronic states (145 atoms): 587 s on 16 vCPUs (Intel Xeon 6975P-C).", "ωB97M-V single point in our DFT code, with a search for lower electronic states (145 atoms): 1,337 s on 16 vCPUs (AMD EPYC).", "a run of our DFT code that needed more memory, 2 runs (10 to 13 atoms): 31 to 49 s each on 8 vCPUs (AMD EPYC).", "r²SCAN+rVV10 single point of the bulk crystal in our DFT code, with a search for lower electronic states (5 atoms): 7 s on 16 vCPUs (AMD EPYC).", "rev-vdW-DF2 single point of the bulk crystal in our DFT code, with a search for lower electronic states (5 atoms): 5 s on 16 vCPUs (AMD EPYC).", "RPBE single point of the bulk crystal in our DFT code, with a search for lower electronic states (5 atoms): 6 s on 16 vCPUs (AMD EPYC).", "HSE06-D3(BJ) single point of the bulk crystal in our DFT code, with a search for lower electronic states (5 atoms): 16 s on one H200.", "ωB97M-V single point of the bulk crystal in our DFT code, with a search for lower electronic states (5 atoms): 18 s on one H100."]}